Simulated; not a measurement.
{"formula": "MnO2", "space_group": "C2/m", "property": "dielectric response", "method": {"name": "r²SCAN+U (U = 1.7 eV on Mn) finite displacements for the vibrations and the Born charges, by forces and Berry phases, and HSE06 perturbation theory for the electronic permittivity, at 0 K, in its magnetic order", "program": "dft", "known_error": "In our tests of this method on magnetic insulators in which HSE06 gave a value, most of them with a U, the electronic permittivity was typically 5% from the measured one (12 crystals, whose mean errors reached 10%), and the static one typically 7% (15, many measured at room temperature, whose mean errors reached 21%)."}, "notes": ["Perturbation theory here doesn't take r²SCAN with spin, so the electronic permittivity is HSE06's, on the same structure.", "The indices and the reflectance, at normal incidence, hold well below the gap and above the vibrations, and the polarisability is by Clausius and Mossotti's relation. A single permittivity is a mean over directions, and the single index and the reflectance follow from the mean electronic permittivity. The principal indices are listed lowest first, and the birefringence is their spread.", "Tensors have x along a and y in the plane of a and b, and a Born tensor is that of the atom at its site's listed position, with a row for each direction of the field. An element's sites are numbered in the structure's order.", "The listed frequencies are harmonic, at Γ and transverse, with each degenerate set given once. Stability away from Γ wasn't calculated.", "The remaining notes are on the crystal's structure and ground state.", "In our tests on oxides, the gap in r²SCAN with a U missed measured ones by 0.5 eV on average, and was about as often too wide as too narrow.", "r²SCAN+U can choose the wrong magnetic order, or give one to a crystal that really has none."], "caution": "Some of these results are doubtful; see the notes after them.", "values": {"static_permittivity": 16.5, "electronic_permittivity": 7.53, "ionic_permittivity": 8.99, "refractive_index": 2.74, "principal_refractive_indices": [2.427, 2.834, 2.944], "birefringence": 0.517, "reflectance_below_the_gap": 0.217, "electronic_polarisability_Å3_per_formula_unit": 4.76, "static_permittivity_tensor": [[19.6, 0, -0.5], [0, 19.1, 0], [-0.5, 0, 10.9]], "electronic_permittivity_tensor": [[8.03, 0, -0.12], [0, 8.67, 0], [-0.12, 0, 5.9]], "born_charges_e": [{"site": "Mn1", "mean": 5.21, "tensor": [[5.09, 0, 1.24], [0, 5.62, 0], [1.02, 0, 4.9]]}, {"site": "Mn2", "mean": 4.57, "tensor": [[5.21, 0, -0.84], [0, 5.63, 0], [-0.76, 0, 2.87]]}, {"site": "O1", "mean": -2.45, "tensor": [[-2.33, 0, -1.72], [0, -2.87, 0], [-1.35, 0, -2.17]]}, {"site": "O2", "mean": -2.04, "tensor": [[-2.51, 0, 0.12], [0, -2.72, 0], [0.05, 0, -0.87]]}, {"site": "O3", "mean": -2.68, "tensor": [[-2.91, 0, 1.82], [0, -2.86, 0], [1.55, 0, -2.28]]}], "infrared_active_frequencies_cm-1": [211, 272, 329, 356, 384, 482, 512, 516, 563, 591, 658, 722], "permittivity_that_each_adds": [0.0, 0.12, 0.39, 0.08, 1.64, 1.04, 2.31, 1.91, 0.11, 0.37, 0.75, 0.27], "other_optical_frequencies_cm-1": [134, 232, 285, 360, 420, 518, 541, 545, 551, 612, 694, 806], "highest_polar_longitudinal_frequency_cm-1": 824}, "measured": ["Measured on MnO2 (lambda, delithiated spinel, Fd-3m): highest zone-centre phonon 640 cm⁻¹ (powder, ex situ Raman mapping).", "Measured on MnO2 (phase not stated): refractive index 2.25 (at 589 nm).", "Measured on MnO2 (phase not stated): refractive index 2.4.", "Measured on MnO2 (pyrolusite, P42/mnm): static permittivity 12.8 (at 1 MHz).", "Measured on MnO2 (pyrolusite, P42/mnm): static permittivity 12.8."], "structure": {"cell": {"a": 13.619, "b": 2.87, "c": 4.467, "beta": 92.57}, "sites": [["Mn", "2a", 0, 0, 0], ["Mn", "4i", 0.3412, 0, 0.4788], ["O", "4i", 0.0994, 0, 0.3104], ["O", "4i", 0.2281, 0, 0.7148], ["O", "4i", 0.4378, 0, 0.1873]], "relaxed_in": "r²SCAN+U (U = 1.7 eV on Mn)", "starting_structure": "a calculated one from the Materials Project"}, "ground_state": {"method": "r²SCAN+U", "program": "dft", "energy_above_hull_meV_per_atom": 0, "magnetic_order": "ferrimagnetic"}, "notes_on_the_results": {"notes": ["Of the 8.99 that the ions add to the mean permittivity, 2.31 comes from the vibration at 512 cm⁻¹ (kinetic energy 69% O and 31% Mn), 1.91 from that at 516 cm⁻¹ (74% O and 26% Mn) and 1.64 from that at 384 cm⁻¹ (51% O and 49% Mn). The lowest vibration that adds 0.1 or more is at 272 cm⁻¹ (73% O and 27% Mn), and adds 0.12. The polar vibrations' mean frequency, weighted by what each adds and taken over inverse squares, is 468 cm⁻¹.", "The lowest optical vibration's kinetic energy is 82% O and 18% Mn, and the highest one's 92% O.", "Where the gap without exact exchange is narrow or closed, as it is here, HSE06's electronic permittivity can be far off.", "The structure's symmetry forbids piezoelectricity.", "For comparison, the crystal was relaxed again and calculated wholly in PBEsol, with a U of 3.9 eV on Mn. Its volume there is 0.4% larger. Its gap on the k-mesh is then 0.89 eV. That gives a mean electronic permittivity of 9.44 and a static one of 17.5, with the lowest vibration at 123 cm⁻¹. That relaxation, and any run in PBEsol with phonons or Berry phases, count in this record's times, but not in its values."]}, "run_times": {"this_property": ["r²SCAN+U finite-difference Γ-point phonons with their ground state (9 atoms, 288 k-points, spin-polarised): 4.6 min on 16 vCPUs (AMD EPYC).", "r²SCAN+U single point with Berry-phase polarisation, 19 runs (9 atoms, 1,521 k-points, spin-polarised): 78 s to 3.5 min each on 16 vCPUs (AMD EPYC), summing to 48 min.", "HSE06 single point (9 atoms, 135 k-points, spin-polarised): 25 s on 16 vCPUs (AMD EPYC).", "HSE06 DFPT permittivity and Born charges with their ground state (9 atoms, 135 k-points, spin-polarised): 11 min on 32 vCPUs (AMD EPYC).", "PBEsol+U single point, 3 runs (9 atoms, spin-polarised): from 8 s (135 k-points) to 20 s (450 k-points) on 4 vCPUs (AMD EPYC), summing to 46 s.", "PBEsol+U relaxation (9 atoms, 240 k-points, spin-polarised, 5 steps): 7 s on 16 vCPUs (AMD EPYC).", "PBEsol+U single point with band energies (9 atoms, 450 k-points, bands at 349 k-points, spin-polarised): 13 s on 16 vCPUs (AMD EPYC).", "PBEsol+U single point with band energies (9 atoms, 450 k-points, bands at 22 k-points, spin-polarised): 21 s on 4 vCPUs (AMD EPYC).", "PBEsol+U DFPT Γ-point phonons, permittivity and Born charges with their ground state (9 atoms, 288 k-points, 288-point k-mesh for the field's response in a reduced basis, 768-point k-mesh for the sum of the electric susceptibility, spin-polarised): 7.1 min on 16 vCPUs (AMD EPYC).", "Together these used 22 vCPU-hours."]}}